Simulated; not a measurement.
{"formula": "Ba2UO2(PO4)2", "space_group": "C2/m", "property": "surface energy and band edges", "of": {"face": "(1 0 0)", "termination": "O, with Ba at 1.16 Å beneath it as cut"}, "method": {"name": "r²SCAN on a slab, with HSE06 for the band edges that are marked so", "program": "dft", "known_error": "In our tests on ten faces, ionisation energies were on average 0.4 eV off in HSE06 and 0.8 in r²SCAN, and up to 1.1 and 1.7 too low (MgO), and seven faces' affinities 0.3 and 0.4 eV off on average, and up to 0.9 and 1.2; the surface energy is untested."}, "notes": ["The band edges are the crystal's own, and leave out the face's states in the gap.", "The cut isn't flat, but goes round some atoms.", "The cut breaks 20.9 Ba–O (2.97 to 3.02 Å) bonds per nm², for the two new faces together.", "The slab is bare and stoichiometric. A learned potential (PET-OMat) chose its cut and starting positions, from which r²SCAN relaxed it, with its middle held. A reconstruction may have been missed.", "The remaining notes are on the crystal's structure and ground state.", "A real form can lie above another if it is made at high pressure or temperature. DFT can also misrank two forms, as r²SCAN puts rutile above anatase, and hcp Co above bcc.", "Where empty 5f levels set the gap, that in r²SCAN can be far narrower than a hybrid functional's, and we haven't tested it against measurement.", "With spin–orbit coupling a gap in r²SCAN is usually too narrow, so it needn't be nearer the real one than the gap without."], "caution": "The crystal's structure or ground state is in some doubt; see the notes after the results.", "structure": {"cell": {"a": 12.634, "b": 5.457, "c": 7.004, "beta": 103.1}, "sites": [["Ba", "4i", 0.3382, 0, 0.2942], ["U", "2a", 0, 0, 0], ["P", "4i", 0.3518, 0, 0.7758], ["O", "4i", 0.0302, 0, 0.7625], ["O", "4i", 0.244, 0, 0.6264], ["O", "4i", 0.4486, 0, 0.6811], ["O", "8j", 0.1425, 0.2733, 0.0845]], "relaxed_in": "r²SCAN", "starting_structure": "a measured one from the Crystallography Open Database", "slab": {"atoms": 45, "thickness_A": 18.5, "surface_cell": {"a": 5.46, "b": 7.0, "gamma": 90.0}}}, "values": {"surface_energy_J_per_m2": 0.51, "ionisation_energy_eV": 7.05, "electron_affinity_eV": 4.53, "ionisation_energy_hse06_eV": 7.89, "electron_affinity_hse06_eV": 3.64, "gap_at_face_eV": 2.17, "filled_surface_states_above_valence_top_eV": 0.35, "tensile_surface_stress_averaged_over_directions_N_per_m": 0.3, "outer_atoms_move_out_from_slab_middle_A": {"O": -0.14}}, "ground_state": {"method": "r²SCAN", "program": "dft", "energy_above_hull_meV_per_atom": 6, "magnetic_order": "none"}, "notes_on_the_results": {"notes": ["The band edges in HSE06 rest on its gap for the crystal, of 4.25 eV. Spin–orbit coupling, which is left out, may narrow this gap, as it does those of UO₃'s forms by 0.4 to 1.0 eV (Wei et al., 2025). Without it, HSE06's gaps for four of those are 0.3 to 1.3 eV wider than the measured ones. A uranyl group also absorbs light from about 2.5 eV (Skrodzki et al., 2018, Sci. Rep. 8, 11629), by an excitation within the group, which a band gap leaves out.", "The values leave out spin–orbit coupling, which takes the crystal's gap from 2.52 to 2.35 eV, and can move both band edges.", "The remaining notes are on the crystal's structure and ground state.", "The crystal lies 6 meV per atom above another structure of this formula, a measured one (COD 4340351) in space group P-1."]}, "run_times": {"this_property": ["The learned potential PET-OMat, first guess at the structure, which DFT may not use (15 atoms): 12 s on 4 vCPUs (Intel Xeon).", "The learned potential PET-OMat, screening and relaxations of candidate slabs, 3 runs (at most 128 atoms): from 1.7 min (1 face) to 10 min (14 faces) on 16 vCPUs (Intel Xeon), summing to 14 min.", "r²SCAN relaxation in a fixed cell, 6 runs (9 k-points, cell with vacuum): from 28 s (45 atoms, 6 steps) to 70 s (45 atoms, 8 steps) on 16 vCPUs (Intel Xeon), summing to 4.2 min.", "r²SCAN single point, 7 runs: from 12 s (15 atoms, 48 k-points) to 80 s (30 atoms, 16 k-points, cell with vacuum) on 4 vCPUs (Intel Xeon), summing to 4.9 min.", "r²SCAN single point, 5 runs (cell with vacuum): from 17 s (45 atoms, 9 k-points) to 42 s (60 atoms, 16 k-points) on 16 vCPUs (Intel Xeon), summing to 2.2 min.", "r²SCAN single point with band energies, 3 runs (cell with vacuum): from 37 s (45 atoms, 16 k-points, bands at 26 k-points) to 81 s (60 atoms, 16 k-points, bands at 26 k-points) on 16 vCPUs (Intel Xeon), summing to 2.6 min.", "r²SCAN single point with band energies, 2 runs (15 atoms, bands at 1 k-point): 11 s (36 k-points) and 16 s (48 k-points) on 4 vCPUs (Intel Xeon).", "HSE06 single point with band energies (15 atoms, 48 k-points, bands at 3 k-points): 1.7 min on 16 vCPUs (Intel Xeon).", "HSE06 single point, 3 runs (cell with vacuum): from 3.2 min (30 atoms, 9 k-points) to 29 min (45 atoms, 9 k-points) on 16 vCPUs (Intel Xeon), summing to 37 min.", "Together these used 17 vCPU-hours.", "These runs were for 3 cuts of its faces together."]}}